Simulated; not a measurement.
{"formula": "Sr2CaLa", "space_group": "P4mm", "property": "orbital make-up of the electronic states", "method": {"name": "r²SCAN, with Löwdin's projections of the states", "program": "our DFT code", "known_error": "In our tests on 61 crystals, our DFT code and VASP agreed within 0.05 eV on a centre and 1 point on a share nine times in ten, but another choice of orbitals often changes a share by 10 to 60% of itself, and typically moves a centre by 0.1 eV, or by 0.3 for an early metal's d and 0.7 for a metal's p."}, "notes": ["Our DFT code projects the states on free atoms' orbitals, made orthogonal by Löwdin's method, and our own script averages over energy, so counts and shares are approximate.", "A shell's centre is the mean energy of the middle 80% of its filled states, over all its element's atoms, and its marks are the means around their 10% and 90% points. Its count includes its share of the bonds, so a formally empty shell has one too.", "Energies are from the Fermi level, and states are counted down to −12 eV, or −17 for La 5d. A shell may have gaps between its marks, so its centre is a mean and needn't be a level. Weight in a distant band can pull a mark far out, and the centre too.", "Densities of states are of both spins, and are converged to about 5%, except beside narrow peaks and in dips. Those at the Fermi level are averaged over about 0.1 eV, so beside a steep edge they take in its tail.", "The rest of the states lies in shells that aren't named, such as most elements' outer s, or in no orbital, as between the atoms. Most metals' empty p shells aren't projected on, so their neighbours' counts and shares take in part of that weight.", "The empty d shells of Sr and Ca are projected on for the shares, and not for the counts.", "The d shells of Sr, Ca and La are wide enough to take in part of the neighbours' states, so their weight in the filled states and at the Fermi level can be too high.", "The f shell of La is empty in the free atom, so its count is mixed in from other states, and its weight in the filled states and at the Fermi level depends much on the projection.", "The remaining notes are on the crystal's structure and ground state.", "r²SCAN can give a metal moments that are too large, or that the real one lacks, and can choose the wrong order."], "structure": {"cell": {"a": 3.994, "c": 12.139}, "sites": [["Sr", "1a", 0, 0, 0], ["Sr", "1b", 0.5, 0.5, 0.2769], ["Ca", "1a", 0, 0, 0.5312], ["La", "1b", 0.5, 0.5, 0.7425]], "relaxed_in": "r²SCAN", "starting_structure": "a calculated one from the Alexandria database"}, "values": {"filled_shells": {"La 5d": {"electrons_per_atom": 2.5, "centre_eV": -0.73, "lower_mark_eV": -1.6, "upper_mark_eV": -0.2}, "La 4f": {"electrons_per_atom": 0.1, "centre_eV": -0.43, "lower_mark_eV": -1.1, "upper_mark_eV": -0.1}}, "states_at_the_fermi_level_per_eV_per_atom": 0.77, "mean_states_per_eV_per_atom_in_ranges_from_the_fermi_level": {"−1.5 to 0 eV": 1.03, "−0.3 to 0 eV": 0.99, "0 to 0.3 eV": 0.85, "0 to 1.5 eV": 1.89}, "shares_at_the_fermi_level_percent": {"La 5d": 41, "Sr 4d": 27, "Ca 3d": 12, "La 4f": 2, "the rest": 19}, "states_at_the_fermi_level_per_eV_per_atom_of_its_element": {"Sr 4d": 0.41, "Ca 3d": 0.37, "La 5d": 1.26, "La 4f": 0.071}}, "ground_state": {"method": "r²SCAN", "program": "our DFT code", "energy_above_hull_meV_per_atom": 80, "magnetic_order": "antiferromagnetic"}, "notes_on_the_results": {"notes": ["Within 1.5 eV of the Fermi level the density of states, per eV and atom and averaged over about 0.1 eV, is highest (4.64) at the upper end of that range. Within 1.5 eV of the Fermi level it is lowest (0.62) at the lower end of that range."]}, "run_times": {"this_property": ["Our DFT code, r²SCAN single point with density of states, 2 runs (8 atoms, 243 k-points, 867-point k-mesh for the density of states, spin-polarised): 2.0 to 2.9 min each on 16 vCPUs (Intel Xeon).", "Of these, the runs added for the analysis of the shells (methods run: r²SCAN) used 46 vCPU-minutes.", "Of these, the runs added for the analysis of the Fermi level (methods run: r²SCAN) used 33 vCPU-minutes.", "A calculation may also rest on runs that weren't added for it."]}}